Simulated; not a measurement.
{"formula": "Hf2PSe2", "space_group": "R-3m", "property": "electron–phonon coupling and superconductivity", "method": {"name": "Harmonic phonons and their coupling to the electrons by linear response in r²SCAN, without spin–orbit coupling, and then the isotropic Eliashberg equations, with an assumed μ* of 0.13, the conventional value (arXiv:cond-mat/9604124), which we take at the phonons' root mean square energy", "program": "dft", "known_error": "In our tests on 39 superconductors it gave 0.3 to 5.5 times the measured transition temperature, and typically 1.3 times, on 20 its λ was typically 1.5 times the value inferred from experiment, and a few metals that hardly superconduct, or don't, got transitions of up to 12 K."}, "notes": ["The mesh of phonons stands for a supercell 13 Å wide. The electrons' smearing of 0.4 eV, with which the phonons were calculated, can hide a weak charge-density wave. For the sums over the Fermi surface, the phonons and their coupling were interpolated onto a much denser mesh.", "Our own script gets the gap at 0 K, which is Δ and not 2Δ, from the isotropic transition by Mitrović's fit, the coherence length from that gap, and the penetration depth from λ and the plasma energy, as means over directions for a crystal without defects."], "caution": "Some of these results are doubtful; see the notes after them.", "values": {"electron_phonon_coupling_lambda": 0.46, "lambda_by_the_element_that_moves": {"Hf": 0.3, "P": 0.04, "Se": 0.12}, "three_lowest_branches_share_of_lambda_percent": 54, "most_strongly_coupled_share_of_the_zone_that_gives_half_of_lambda_percent": 32, "superconducting_temperature_K": 0.65, "superconducting_temperature_at_other_mu_star_K": {"0.10": 1.2, "0.16": 0.31}, "superconducting_temperature_anisotropic_K": 0.7, "superconducting_temperature_by_mcmillans_formula_K": 0.74, "superconducting_temperature_by_allen_and_dynes_formula_K": 0.75, "superconducting_gap_meV": 0.099, "london_penetration_depth_nm": 63, "coherence_length_nm": 1000, "sommerfeld_coefficient_with_phonon_enhancement_mJ_per_K2_per_mol_of_formula_units": 4.4, "states_of_both_spins_at_fermi_level_per_eV_per_atom": 0.25, "plasma_energy_eV": 3.8, "root_mean_square_fermi_speed_1e6_m_per_s": 0.71, "coupling_weighted_logarithmic_mean_phonon_energy_meV": 13, "coupling_weighted_root_mean_square_phonon_energy_meV": 18, "lambda_times_mean_square_phonon_energy_meV2": 150, "phonon_energy_below_which_half_of_lambda_lies_meV": 10, "highest_phonon_energy_meV": 46}, "structure": {"cell": {"a": 3.698, "c": 27.725}, "sites": [["Hf", "6c", 0, 0, 0.3875], ["P", "3a", 0, 0, 0], ["Se", "6c", 0, 0, 0.2217]], "relaxed_in": "r²SCAN+rVV10", "starting_structure": "a calculated one from the Alexandria database"}, "ground_state": {"method": "r²SCAN+rVV10", "program": "dft", "energy_above_hull_meV_per_atom": 14, "magnetic_order": "none"}, "notes_on_the_results": {"notes": ["The values aren't for the structure given, but for the one to which it relaxes again in r²SCAN without dispersion forces, where its volume is 3.5% larger and its cell's proportions change by 2%.", "The anisotropic transition temperature is from equations that let the gap vary over the Fermi surface, and follow the density of states away from the Fermi level. At a quarter of that temperature, the middle 90% of the states at the Fermi level have gaps of 0.083 to 0.125 meV, a spread of 41% of their mean. With a transition under 1 K, that spread is unsure, and isn't among the values.", "With an eighth of the points on the mesh for the Fermi surface, λ comes out 1% lower, and the transition within 0.1 K. The full mesh's density of states is within 3% of the converged one. The phonons' own mesh wasn't refined. At q = (0, 0, 1.5) and q = (0.5, 0, 0.5) in the reciprocal axes of the cell that is given, where a distortion would double the primitive cell, the phonons are merely interpolated, so an instability there could be missed."]}, "run_times": {"this_property": ["r²SCAN single point (5 atoms, 100 k-points): 8 s on 4 vCPUs (Intel Xeon).", "r²SCAN relaxation (5 atoms, 432 k-points, 6 steps): 26 s on 4 vCPUs (Intel Xeon).", "r²SCAN relaxation (5 atoms, 784 k-points, 4 steps): 9 s on 16 vCPUs (Intel Xeon).", "r²SCAN DFPT electron–phonon coupling with its ground state, Boltzmann resistivity and Eliashberg equations (5 atoms, 432 k-points, 16-point q-mesh, 8,192-point fine k- and q-mesh): 11 min on 60 vCPUs (Intel Xeon).", "Together these used 11 vCPU-hours."]}}